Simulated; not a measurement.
{"formula": "BaTe4O9", "space_group": "C2/c", "property": "the electronic and static permittivities, Born charges and optical vibrations at Γ", "method": {"name": "the dielectric response, starting from the crystal as relaxed in r²SCANh", "program": "our DFT code", "run_in": "r²SCANh", "by_quantity": ["birefringence: r²SCANh, of the electrons alone, at long wavelengths; in size", "refractive index: r²SCANh, of the electrons alone, at long wavelengths"], "in_general": "Perturbation theory gives the electronic permittivity and, except in most magnets, the Born charges. Where it can't take the ground state's functional, another stands in. Harmonic vibrations give the ions' part. Against measurements, r²SCAN's electronic permittivity was typically 5% off (HSE06's 2%), at worst 31% high or 66% low, and the top frequency 3%. Across 120 crystals, r²SCAN's static permittivity was typically 4% off below 20, and 21% above. Our DFT code gives the electrons' response and force constants. A repeat uses VASP. Our own scripts take slopes where runs give only forces or Berry phases, impose symmetry and sum rules, find the modes, and apply Gonze and Lee's formulas.", "caveats": ["Those differ slightly, which adds to the error of any difference between the runs, and can by itself fail a check."]}, "caution": "Some of these results are doubtful; see the notes after them.", "values": {"electronic_permittivity": 3.88, "static_permittivity": null, "refractive_index": 1.971, "birefringence": 0.179, "lowest_optical_vibration_at_Γ_in_cm⁻¹": null, "highest_vibration_at_Γ_without_the_longitudinal_shift_in_cm⁻¹": null, "highest_vibration_at_Γ_with_the_longitudinal_shift_in_cm⁻¹": null}, "structure": {"cell": {"a": 19.66, "b": 4.548, "c": 23.246, "beta": 113.31}, "sites": [["Ba", "8f", 0.2087, 0.2203, 0.1596], ["Te", "8f", 0.0401, 0.3209, 0.6528], ["Te", "8f", 0.0826, 0.3462, 0.5081], ["Te", "8f", 0.1129, 0.1751, 0.2811], ["Te", "8f", 0.1971, 0.0167, 0.4498], ["O", "8f", 0.0063, 0.4988, 0.0566], ["O", "8f", 0.0606, 0.2878, 0.1823], ["O", "8f", 0.0907, 0.2098, 0.7456], ["O", "8f", 0.113, 0.259, 0.4353], ["O", "8f", 0.126, 0.2604, 0.6412], ["O", "8f", 0.1363, 0.3162, 0.0322], ["O", "8f", 0.1672, 0.0594, 0.8606], ["O", "8f", 0.2028, 0.2388, 0.2764], ["O", "8f", 0.2386, 0.1777, 0.5505]], "relaxed_in": "r²SCANh", "starting_structure": "a measured one from the Crystallography Open Database"}, "notes_on_the_results": {"notes": ["Our DFT code calculated the response to a field by perturbation theory in r²SCANh, for the relaxed crystal. The field's k-mesh was a little too coarse. So the response is corrected by two thirds of the change that r²SCAN shows from that mesh to a converged one, since HSE06's electronic permittivity changed by about that share in our tests. Uncorrected, its mean is 3.86.", "Electronic permittivity ε∞, with the ions held: 3.62 along b, and from 3.69 to 4.34 in the plane of a and c, with a mean of 3.88. Well below the gap and above the vibrations, the mean gives a refractive index of 1.971, and the birefringence is 0.179.", "Born charges in e, as means over directions, with their range over an element's sites: Ba +2.78, Te +4.11 to +4.17, O −2.59 to −1.74.", "The run for the vibrations at Γ was stopped at our time limit, so neither they nor the static permittivity are given."], "on_the_method": {"caveats": ["Our DFT code calculated the response to a field by perturbation theory in r²SCANh, for the relaxed crystal. The field's k-mesh was a little too coarse. So the response is corrected by two thirds of the change that r²SCAN shows from that mesh to a converged one, since HSE06's electronic permittivity changed by about that share in our tests."]}}, "run_times": {"this_calculation": ["Our DFT code, r²SCANh DFPT Γ-point phonons with their ground state, unfinished (56 atoms, 12 k-points): 10 h on 32 vCPUs (AMD EPYC).", "Our DFT code, r²SCANh single point (56 atoms, 5 k-points): 46 s on 16 vCPUs (AMD EPYC).", "Our DFT code, r²SCANh DFPT permittivity and Born charges with their ground state (56 atoms, 5 k-points): 13 min on 32 vCPUs (AMD EPYC).", "Our DFT code, r²SCAN DFPT permittivity and Born charges with their ground state (56 atoms, 5 k-points): 8.3 min on 16 vCPUs (Intel Xeon).", "Our DFT code, r²SCAN DFPT permittivity and Born charges with their ground state (56 atoms, 12 k-points, further k-points of its own for the field's response): 1.8 min on 16 vCPUs (AMD EPYC).", "Together these used 330 vCPU-hours."]}}